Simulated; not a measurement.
{"formula": "C3H6Br2Cu2N6", "space_group": "P2_1/m", "property": "band gap under pressure", "method": {"name": "r²SCAN+rVV10, from cells of slightly less and more volume with the shape and atoms relaxed, at 0 K", "program": "dft", "known_error": "In our tests of r²SCAN on nine mostly stiff crystals without moments, the gap's dE/d ln V was on average 1.0 eV from the measured one and its dE/dP 7 meV per GPa, though a soft crystal's error per GPa can be many times that."}, "notes": ["Its molecules, chains or layers are only weakly bound to one another, so the modulus, and any slope per GPa, is rough.", "The remaining notes are on the crystal's structure and ground state.", "r²SCAN binds monovalent Cu in halides too weakly against divalent Cu and the metal, by 0.3 to 0.5 eV for each Cu atom in our tests against measurement. So it makes the real CuCl, CuBr and CuI unstable, and halides with less Cu too stable.", "r²SCAN+rVV10 puts Cu's and Ag's filled d levels too high, so such a compound's gap is typically 0.6 to 1.1 eV too narrow, and can close."], "caution": "Some of these results are doubtful; see the notes after them.", "values": {"gap_slope_with_pressure_meV_per_GPa": 115, "gap_slope_with_log_volume_eV": -2.26, "least_direct_gap_slope_with_log_volume_eV": -2.26, "hydrostatic_bulk_modulus_GPa": 19.6}, "structure": {"cell": {"a": 3.742, "b": 16.17, "c": 7.446, "beta": 99.51}, "sites": [["Cu", "4f", 0.1691, 0.0692, 0.0273], ["C", "2e", 0.1841, 0.25, 0.0767], ["C", "4f", 0.0186, 0.1803, 0.3173], ["N", "2e", 0.2871, 0.25, 0.9137], ["N", "2e", 0.96, 0.25, 0.4031], ["N", "4f", 0.0386, 0.6094, 0.6006], ["N", "4f", 0.1321, 0.1761, 0.1532], ["H", "4f", 0.0354, 0.5553, 0.6679], ["H", "4f", 0.1546, 0.6114, 0.4875], ["H", "4f", 0.3473, 0.196, 0.8571], ["Br", "4f", 0.398, 0.5559, 0.2039]], "relaxed_in": "r²SCAN+rVV10", "starting_structure": "a measured one from the Crystallography Open Database"}, "ground_state": {"method": "r²SCAN+rVV10", "program": "dft", "energy_above_hull_meV_per_atom": 50, "band_gap_eV": 2.72, "magnetic_order": "none"}, "notes_on_the_results": {"notes": ["With 2% less and more volume (steps of 0.02 in ln V), and the shape and atoms relaxed, the pressure changes by +0.43 and −0.36 GPa, which is a bulk modulus of 19.6 GPa. Each 1% of volume changes a by 0.37%, b by 0.06% and c by 0.49%, and the angles too.", "The r²SCAN+rVV10 gap changes by +46 meV when squeezed and by −45 meV when stretched, so dE/d ln V is −2.26 eV and dE/dP is 115.2 meV per GPa.", "The gap stays direct, so the least direct gap has nearly the same slope.", "In this method a strain lowers the structure's energy, so it is mechanically unstable, and these results are for it with its symmetry kept.", "The remaining notes are on the crystal's structure and ground state.", "Its volume ends 5% smaller than in the measured structure from which it began. The calculation leaves out thermal and zero-point expansion."]}, "run_times": {"this_property": ["r²SCAN+rVV10 relaxation in a fixed cell, 9 runs (38 atoms, 100 k-points): from 21 s (1 step) to 85 s (8 steps) on 16 vCPUs (AMD EPYC), summing to 6.4 min.", "r²SCAN+rVV10 single point with band energies, 3 runs (38 atoms, bands at 58 k-points): from 14 s (24 k-points) to 16 s (20 k-points) on 16 vCPUs (AMD EPYC), summing to 45 s.", "Together these used 1.9 vCPU-hours."]}}